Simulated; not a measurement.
{"formula": "Pd7Cu", "space_group": "Fm-3m", "property": "relaxed structure and formation energy", "method": {"name": "r²SCAN", "program": "dft", "known_error": "On alloys and other crystals with few anions or none in our tests, it missed measured formation enthalpies by 0.05 eV per atom and volumes by 1.5% on average."}, "notes": ["A learned potential took the relaxation's first steps, and DFT finished it. No distortion of lower symmetry was looked for, except any that an order of spins or orbitals brings, so the crystal may be unstable against one.", "The hull is built from a list of measured and predicted phases of these elements, in the same method. Most of those were relaxed by a learned potential and then loosely by DFT, which in a few left the potential's cell as it was.", "In our tests the cohesive energies of 22 transition metals missed by 0.4 eV per atom on average, and a compound carries its elements' errors in proportion.", "The states at the Fermi level are averaged over about 0.1 eV.", "A label such as Pd1 counts that element's sites, in the structure's order.", "The formation energy is relative to fcc Pd (ferromagnetic in r²SCAN, unlike the real metal; the moments lower it by about 10 meV per atom) and fcc Cu.", "Our list of phases has no other structure of this formula, so none was compared."], "caution": "Some of these results are doubtful; see the notes after them.", "structure": {"cell": {"a": 7.752}, "sites": [["Pd", "4a", 0, 0, 0], ["Pd", "24d", 0, 0.25, 0.25], ["Cu", "4b", 0.5, 0.5, 0.5]], "relaxed_in": "r²SCAN", "before_relaxation": {"source": "a calculated one from the Alexandria database", "space_group": "Fm-3m", "cell": {"a": 7.84}, "sites": [["Pd", "4a", 0, 0, 0], ["Pd", "24d", 0, 0.25, 0.25], ["Cu", "4b", 0.5, 0.5, 0.5]]}}, "values": {"formation_energy_eV_per_atom": -0.03, "energy_above_hull_meV_per_atom": 0, "cohesive_energy_eV_per_atom": 4.1, "band_gap_eV": 0.0, "states_at_fermi_level_per_eV_per_atom": 1.2, "unenhanced_sommerfeld_coefficient_mJ_per_K2_per_mol_of_atoms": 2.84, "density_g_per_cm3": 11.53, "volume_Å3_per_atom": 14.56, "magnetic_order": "ferromagnetic", "kind_of_order_is_decided_in_this_method": false, "net_moment_μB_per_formula_unit": 1.78, "dimensions_of_bonding": 3, "is_polar": false, "nearest_neighbours_Å": {"Pd–Cu": 2.74, "Pd–Pd": 2.74}, "neighbours": {"Pd1": "12 Pd at 2.74 Å [cuboctahedron]", "Pd2": "10 Pd at 2.74 Å and 2 Cu at 2.74 Å [cuboctahedron]", "Cu": "12 Pd at 2.74 Å [cuboctahedron]"}, "lowest_mixture_of_other_formulas": [{"formula": "Pd", "share_of_atoms": 0.75}, {"formula": "PdCu", "space_group": "Pm-3m", "share_of_atoms": 0.25, "formation_energy_eV_per_atom": -0.124, "structure_is_from": "the Materials Project"}], "energy_above_that_mixture_meV_per_atom": 0}, "notes_on_the_results": {"notes": ["The relaxed crystal is itself among the listed phases, one built by analogy with a form of Pt₇Cu.", "The magnetic order is undecided, since the lowest states are too close to rank with confidence. DFT often gives a metal weak moments that the real one lacks, so this one's may not be real."]}, "run_times": {"relaxation_and_ground_state": ["The learned potential PET-MAD, first guess at the structure, which DFT may not use (8 atoms): 12 s on 4 vCPUs (AMD EPYC).", "r²SCAN single point, 16 runs (8 atoms): from 3 s (7×7×7 k-mesh, light settings) to 63 s (7×7×7 k-mesh, spin-polarised, light settings) on 4 vCPUs, summing to 7.2 min.", "r²SCAN single point, 6 runs (spin-polarised): from 23 s (8 atoms, 7×7×7 k-mesh, light settings) to 2.2 min (16 atoms, 216 k-points, light settings) on 16 vCPUs, summing to 5.5 min.", "r²SCAN relaxation (8 atoms, 7×7×7 k-mesh, 4 steps): 16 s on 4 vCPUs (AMD EPYC).", "r²SCAN single point with band energies (8 atoms, 9×9×9 k-mesh, bands at 72 k-points, spin-polarised): 68 s on 4 vCPUs (Intel Xeon).", "Together these used 2.1 vCPU-hours."]}}